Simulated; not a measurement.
{"formula": "Gd3(BO3)2F3", "space_group": "C2/c", "property": "magnetic ordering temperature, exchange couplings and magnons", "method": {"name": "r²SCAN fit to collinear orders' energies, with a classical Monte Carlo", "program": "The DFT code and UppASD 6.0.2", "known_error": "Our tests had too few crystals with such spins to give its error."}, "notes": ["These values belong to the calculated collinear order, which may well not be the real one, and another order would have others.", "The couplings are from the energies of collinear orders, with the relaxed crystal held. 24 runs were made, in cells of up to 56 atoms. The k-meshes have 15 to 30 points.", "The model leaves out anisotropy, which can hold a collinear order against a small gain.", "The Curie–Weiss temperature is much rougher than an ordering temperature, and can have the wrong sign where couplings compete.", "A coupling's neighbours are the number of such pairs that an atom of its first site has, on average.", "With the same couplings, quantum spins S would have mean-field and Curie–Weiss temperatures (S + 1)/S times as large as these classical ones.", "The model leaves out the spins' dipolar energy, which matters where they order at a few kelvin.", "An element's sites are numbered as they come in the structure.", "The remaining notes are on the crystal's structure and ground state.", "The gap in r²SCAN is typically 20 to 30% too narrow, by our tests.", "r²SCAN can choose the wrong magnetic order, or give one to a crystal that really has none."], "caution": "Some of these results are doubtful; see the notes after them.", "structure": {"cell": {"a": 12.733, "b": 6.203, "c": 8.271, "beta": 97.33}, "sites": [["Gd", "4e", 0, 0.0998, 0.25], ["Gd", "8f", 0.1771, 0.3944, 0.6785], ["B", "8f", 0.1801, 0.0926, 0.0219], ["O", "8f", 0.1496, 0.2295, 0.1373], ["O", "8f", 0.1482, 0.1055, 0.8573], ["O", "8f", 0.24, 0.4454, 0.4257], ["F", "4e", 0, 0.4792, 0.25], ["F", "8f", 0.052, 0.1783, 0.5388]], "relaxed_in": "r²SCAN", "starting_structure": "a calculated one from the Materials Project"}, "values": {"curie_temperature_K": null, "mean_field_temperature_K": null, "curie_weiss_temperature_K": -0.38, "model_keeps_the_order": false, "magnon_bandwidth_meV": null, "mean_spins_with_what_they_induce_μB": {"Gd1": 7.0, "Gd2": 7.0}, "chief_couplings": [{"pair": "Gd2–Gd2", "distance_Å": 3.73, "neighbours": 2, "spins": "opposed", "J_meV": -0.18}, {"pair": "Gd2–Gd2", "distance_Å": 4.1, "neighbours": 1, "spins": "parallel", "J_meV": 0.17}, {"pair": "Gd2–Gd2", "distance_Å": 4.34, "neighbours": 2, "spins": "opposed", "J_meV": -0.03}, {"pair": "Gd2–Gd2", "distance_Å": 4.81, "neighbours": 1, "spins": "opposed", "J_meV": 0.01}, {"pair": "Gd2–Gd2", "distance_Å": 5.23, "neighbours": 1, "spins": "parallel", "J_meV": -0.01}, {"pair": "Gd2–Gd2", "distance_Å": 5.69, "neighbours": 1, "spins": "parallel", "J_meV": -0.03}, {"pair": "Gd2–Gd2", "distance_Å": 5.75, "neighbours": 1, "spins": "parallel", "J_meV": -0.02}, {"pair": "Gd1–Gd2", "distance_Å": 3.9, "neighbours": 2, "spins": "half opposed", "J_meV": -0.06}, {"pair": "Gd1–Gd2", "distance_Å": 3.95, "neighbours": 2, "spins": "half opposed", "J_meV": 0.01}, {"pair": "Gd1–Gd2", "distance_Å": 4.08, "neighbours": 2, "spins": "half opposed", "J_meV": 0.09}, {"pair": "Gd1–Gd2", "distance_Å": 4.35, "neighbours": 2, "spins": "half opposed", "J_meV": 0.0}, {"pair": "Gd1–Gd2", "distance_Å": 5.79, "neighbours": 2, "spins": "half opposed", "J_meV": 0.0}, {"pair": "Gd1–Gd2", "distance_Å": 5.9, "neighbours": 2, "spins": "half opposed", "J_meV": 0.01}, {"pair": "Gd1–Gd2", "distance_Å": 5.9, "neighbours": 2, "spins": "half opposed", "J_meV": 0.0}, {"pair": "Gd1–Gd2", "distance_Å": 5.99, "neighbours": 2, "spins": "half opposed", "J_meV": 0.01}, {"pair": "Gd1–Gd1", "distance_Å": 4.32, "neighbours": 2, "spins": "parallel", "J_meV": 0.07}]}, "ground_state": {"method": "r²SCAN", "program": "dft", "energy_above_hull_meV_per_atom": 16, "magnetic_order": "ferrimagnetic", "kind_of_order_is_decided_in_this_method": false}, "notes_on_the_results": {"notes": ["They are fitted to E = −Σ J e·e over pairs of unit vectors, so a positive J favours parallel spins. There are 16 couplings, out to 6.0 Å, which take in those of longer bonds. The fit misses the energies by 0.00 meV per spin, where those energies span 0.43 meV per spin.", "All of one atom's couplings add up to: Gd1 +0.14, Gd2 +0.53 meV. In such a sum each counts as positive where it favours this order. In the model, parallel spins lie 0.25 meV per spin above this order, with the structure held.", "Cooled in UppASD, the model ends in a spiral or canted state, 0.05 meV per spin below this order. That gain is 21.4% of the cooled state's energy. In that state the Gd1–Gd2 pairs at 3.90 Å that are parallel in this order have a mean cosine of −0.80, and the Gd1–Gd2 pairs at 4.08 Å that are opposed in this order have a mean cosine of +0.80.", "In a classical Monte Carlo (UppASD) the cooled state orders at 1.2 K, against 2.3 K in mean field. Since that state isn't the collinear order that was calculated, neither of its temperatures is given as a value. In a ferrimagnet the Curie–Weiss temperature describes only the susceptibility far above the transition, and says little about the transition itself.", "The remaining notes are on the crystal's structure and ground state.", "The magnetic order is undecided, since the lowest states are too close to rank with confidence."]}, "run_times": {"this_property": ["r²SCAN single point, 24 runs (spin-polarised): from 10 s (28 atoms, 30 k-points) to 33 s (56 atoms, 18 k-points) on 16 vCPUs (AMD EPYC), summing to 7.8 min.", "UppASD, classical Heisenberg Monte Carlo temperature scan with the model's ground state (6 spins and 52 couplings per cell, supercells of some thousands of spins): 34 s on 16 vCPUs (AMD EPYC).", "Together these used 2.2 vCPU-hours."]}}